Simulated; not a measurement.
{"formula": "Mn3Ga4", "space_group": "C2/m", "property": "relaxed structure and formation energy", "method": {"name": "r²SCAN", "program": "dft", "known_error": "On magnetic metals in our tests, it missed measured formation enthalpies by 0.08 eV per atom and volumes by 2% on average. Its competing phases and elements may have used any of our builds. Put on one zero, their energies agreed within 0.13 meV per atom in nine of ten, but about one magnetic run in fifty ended in another state."}, "notes": ["A learned potential took the relaxation's first steps, and DFT finished it. No distortion of lower symmetry was looked for, except any that an order of spins or orbitals brings, so the crystal may be unstable against one.", "The hull is built from a list of measured and predicted phases of these elements, in the same method. Most of those were relaxed by a learned potential and then loosely by DFT, which in a few left the potential's cell as it was.", "In our tests the cohesive energies of 22 transition metals missed by 0.4 eV per atom on average, and a compound carries its elements' errors in proportion.", "The states at the Fermi level are averaged over about 0.1 eV.", "A label such as Mn1 counts that element's sites, in the structure's order.", "The formation energy is relative to antiferromagnetic δ-Mn (lower in r²SCAN than its usual form) and α-Ga.", "r²SCAN can give a metal moments that are too large, or that the real one lacks, and can choose the wrong order.", "r²SCAN's large moments on Mn made several metals' volumes over 5% too large in our tests."], "caution": "Some of these results are doubtful; see the notes after them.", "structure": {"cell": {"a": 8.048, "b": 3.969, "c": 7.489, "beta": 114.64}, "sites": [["Mn", "2a", 0, 0, 0], ["Mn", "4i", 0.2845, 0, 0.7534], ["Ga", "4i", 0.0847, 0, 0.3839], ["Ga", "4i", 0.364, 0, 0.1387]], "relaxed_in": "r²SCAN", "before_relaxation": {"source": "a calculated one from the Alexandria database", "space_group": "R-3m", "cell": {"a": 4.227, "c": 19.866}, "sites": [["Mn", "3a", 0, 0, 0], ["Mn", "6c", 0, 0, 0.2602], ["Ga", "6c", 0, 0, 0.1326], ["Ga", "6c", 0, 0, 0.3867]]}}, "values": {"formation_energy_eV_per_atom": -0.147, "energy_above_hull_meV_per_atom": 65, "cohesive_energy_eV_per_atom": 3.15, "band_gap_eV": 0.0, "states_at_fermi_level_per_eV_per_atom": 0.41, "unenhanced_sommerfeld_coefficient_mJ_per_K2_per_mol_of_atoms": 0.98, "density_g_per_cm3": 6.78, "volume_Å3_per_atom": 15.53, "magnetic_order": "antiferromagnetic", "kind_of_order_is_decided_in_this_method": false, "net_moment_μB_per_formula_unit": 0.0, "dimensions_of_bonding": 3, "is_polar": false, "nearest_neighbours_Å": {"Mn–Ga": 2.56}, "neighbours": {"Mn1": "8 Ga (2 at 2.66, 2 at 2.67 and 4 at 2.68 Å) and 4 Mn at 2.77 Å [cuboctahedron]", "Mn2": "8 Ga at 2.56 to 2.71 Å and 2 Mn at 2.77 Å", "Ga1": "5 Mn at 2.56 to 2.71 Å and 5 Ga (1 at 2.62, 2 at 2.78 and 2 at 3.19 Å)", "Ga2": "7 Mn at 2.60 to 2.68 Å and 4 Ga (2 at 2.78 and 2 at 2.91 Å)"}, "lowest_mixture_of_other_formulas": [{"formula": "MnGa", "space_group": "P4/mmm", "share_of_atoms": 0.762, "formation_energy_eV_per_atom": -0.236, "structure_is_from": "the Materials Project"}, {"formula": "MnGa4", "space_group": "Im-3m", "share_of_atoms": 0.238, "formation_energy_eV_per_atom": -0.14, "structure_is_from": "the Materials Project"}], "energy_above_that_mixture_meV_per_atom": 65}, "notes_on_the_results": {"notes": ["The crystal's relaxation began in space group R-3m with 7 atoms in the primitive cell, and didn't keep that symmetry.", "Another structure of this formula, one built by analogy with a form of Fe₃Ga₄, in space group C2/m too, lies 5 meV per atom below the crystal, which counts as a tie, and its volume is about 2% smaller.", "The magnetic order is undecided, since the lowest states are too close to rank with confidence.", "Against the structure on which the magnetic orders were first compared, the lowest one's relaxation strains the crystal by up to 8.5% and shifts atoms by up to 0.32 Å."]}, "run_times": {"relaxation_and_ground_state": ["The learned potential PET-OMat, first guess at the structure, which DFT may not use (7 atoms): 7 s on 4 vCPUs (AMD EPYC).", "r²SCAN single point, 26 runs (spin-polarised): from 7 s (7 atoms, 512 k-points, light settings) to 86 s (14 atoms, 256 k-points, light settings) on 4 vCPUs, summing to 9.2 min.", "r²SCAN single point, 6 runs (14 atoms, spin-polarised): from 5 s (256 k-points, light settings) to 55 s (432 k-points) on 16 vCPUs, summing to 1.9 min.", "r²SCAN single point, 3 runs (spin-polarised): from 3 s (14 atoms, 432 k-points) to 4 s (14 atoms, 540 k-points) on one H100 GPU, summing to 11 s.", "r²SCAN relaxation, 3 runs (spin-polarised): from 18 s (7 atoms, 392 k-points, 7 steps) to 50 s (14 atoms, 196 k-points, 6 steps) on 4 vCPUs, summing to 88 s.", "r²SCAN relaxation, 8 runs (spin-polarised): from 10 s (14 atoms, 200 k-points, 2 steps) to 82 s (28 atoms, 100 k-points, 12 steps) on 16 vCPUs, summing to 3.8 min.", "r²SCAN relaxation, 2 runs (spin-polarised): 4 s (7 atoms, 864 k-points, 4 steps) and 5 s (14 atoms, 200 k-points, 7 steps) on one H100 GPU.", "r²SCAN single point with band energies (14 atoms, 432 k-points, bands at 301 k-points, spin-polarised): 30 s on 16 vCPUs (AMD EPYC).", "Together these used 2.4 vCPU-hours and 19 s of an H100."]}}